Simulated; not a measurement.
{"formula": "TiO2", "space_group": "Pbcn", "property": "Bader charges", "method": {"name": "r²SCAN, with Bader's analysis of the density", "program": "our DFT code", "known_error": "In our tests on over 100 crystals, our DFT code's and VASP's mean charges of an element differed by 0.01 e in the median, and by about 0.3 e at most, in perchlorates, where our DFT code's match a calculation with all the electrons."}, "notes": ["A Bader charge is not an oxidation state: in a salt it's usually smaller, and in an alloy it also counts how the atoms share the space.", "Our own script averages the atoms' charges, and gives any maximum of the density on a bond between two like atoms of a non-metal or metalloid to those atoms.", "The remaining notes are on the crystal's structure and ground state.", "A real form can lie above another if it is made at high pressure or temperature. DFT can also misrank two forms, as r²SCAN puts rutile above anatase, and hcp Co above bcc.", "In a wide-gap oxide of Ti, V, Nb, Ta, Mo or W, the gap in r²SCAN is typically 0 to 15% below the measured edge of absorption, by our tests."], "structure": {"cell": {"a": 4.545, "b": 5.514, "c": 4.894}, "sites": [["Ti", "4c", 0, 0.1757, 0.25], ["O", "8d", 0.2289, 0.1182, 0.5809]], "relaxed_in": "r²SCAN", "starting_structure": "a measured one from the Crystallography Open Database"}, "values": {"mean_charges_e": {"Ti": 2.37, "O": -1.18}, "mean_basin_volumes_Å3": {"Ti": 6.9, "O": 11.9}}, "ground_state": {"method": "r²SCAN", "program": "our DFT code", "energy_above_hull_meV_per_atom": 8, "magnetic_order": "none"}, "notes_on_the_results": {"notes": ["The remaining notes are on the crystal's structure and ground state.", "The crystal lies 8 meV per atom above another structure of this formula, a measured one (COD 7206075) in space group I4_1/amd."]}, "run_times": {"this_property": ["Our DFT code, r²SCAN single point with Bader charges (12 atoms, 300 k-points): 9 s on 4 vCPUs (AMD EPYC)."]}}